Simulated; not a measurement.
{"formula": "Ca3Mn2W2O12", "space_group": "P1", "property": "orbital make-up of the electronic states", "method": {"name": "r²SCAN+U (U = 1.7 eV on Mn and 3 eV on W), with Löwdin's projections of the states", "program": "our DFT code", "known_error": "In our tests on eleven compounds of Cr to Ni, VASP's U, which acts on other orbitals than our DFT code's, gave the d states 1 to 9 points more of the valence edge, in one made the lowest empty state another band's, and moved the d states' centre up by up to 0.4 eV and the anion's p down by up to 0.6 in the five where those were compared, while another choice of orbitals often changes a share by 10 to 60% of itself."}, "notes": ["Our DFT code projects the states on free atoms' orbitals, made orthogonal by Löwdin's method, and our own script averages over energy, so counts and shares are approximate.", "A shell's centre is the mean energy of the middle 80% of its filled states, over all its element's atoms, and its marks are the means around their 10% and 90% points. Its count includes its share of the bonds, so a formally empty shell has one too.", "What a shell has below the lowest energy that is counted, as in the 2s bands of N, O and F, is left out, so its count can be short.", "Energies are from the valence-band top, and states are counted down to −12 eV. A shell may have gaps between its marks, so its centre is a mean and needn't be a level. Weight in a distant band can pull a mark far out, and the centre too.", "The U lowers the filled states of the shell that it acts on and raises the empty ones, so these figures depend on its size.", "The shares of the highest filled and the lowest empty state are means over any states that are degenerate with them. Those within 0.3 eV can differ, since a flatter band nearby can outweigh that state.", "The rest of the states lies in shells that aren't named, such as most elements' outer s, or in no orbital, as between the atoms. Most metals' empty p shells aren't projected on, so their neighbours' counts and shares take in part of that weight.", "The empty d shell of Ca is projected on for the shares, and not for the counts.", "The d shell of Ca is wide enough to take in part of the neighbours' states, so its weight in the filled states can be too high.", "These states are calculated without spin–orbit coupling, which would split W 5d.", "The remaining notes are on the crystal's structure and ground state.", "In our tests on oxides, the gap in r²SCAN with a U missed measured ones by 0.5 eV on average, and was about as often too wide as too narrow.", "r²SCAN+U can choose the wrong magnetic order, or give one to a crystal that really has none."], "caution": "The crystal's structure or ground state is in some doubt; see the notes after the results.", "structure": {"cell": {"a": 5.436, "b": 5.552, "c": 7.507, "alpha": 89.34, "beta": 89.68, "gamma": 85.73}, "sites": [["Ca", "1a", 0, 0, 0], ["Ca", "1a", 0.0018, 0.0974, 0.4964], ["Ca", "1a", 0.5217, 0.4954, 0.0015], ["Mn", "1a", 0.0091, 0.5462, 0.2476], ["Mn", "1a", 0.5012, 0.0355, 0.7529], ["W", "1a", 0.0083, 0.549, 0.7375], ["W", "1a", 0.5019, 0.0348, 0.2619], ["O", "1a", 0.0946, 0.5654, 0.0016], ["O", "1a", 0.1717, 0.836, 0.7177], ["O", "1a", 0.2196, 0.8625, 0.2813], ["O", "1a", 0.2858, 0.3212, 0.2893], ["O", "1a", 0.2848, 0.3298, 0.7121], ["O", "1a", 0.4244, 0.0702, 0.9995], ["O", "1a", 0.5845, 0.0178, 0.5021], ["O", "1a", 0.7163, 0.7608, 0.8071], ["O", "1a", 0.7171, 0.76, 0.1983], ["O", "1a", 0.7722, 0.2332, 0.211], ["O", "1a", 0.8126, 0.2851, 0.798], ["O", "1a", 0.9314, 0.5361, 0.4991]], "relaxed_in": "r²SCAN+U (U = 1.7 eV on Mn and 3 eV on W)", "starting_structure": "a calculated one from the Materials Project"}, "values": {"filled_shells": {"Mn 3d": {"electrons_per_atom": 4.9, "centre_eV": -3.6, "lower_mark_eV": -5.8, "upper_mark_eV": -0.8}, "W 5d": {"electrons_per_atom": 3.0, "centre_eV": -4.99, "lower_mark_eV": -6.2, "upper_mark_eV": -3.1}, "O 2p": {"electrons_per_atom": 5.0, "centre_eV": -3.07, "lower_mark_eV": -5.7, "upper_mark_eV": -1.2}}, "shares_within_0.3_eV_of_the_valence_band_top_percent": {"O 2p": 53, "Mn 3d": 38, "W 5d": 3, "Ca 3d": 1, "the rest": 5}, "shares_within_0.3_eV_of_the_conduction_band_bottom_percent": {"Mn 3d": 50, "O 2p": 24, "W 5d": 16, "Ca 3d": 1, "the rest": 9}, "shares_of_the_highest_filled_state_percent": {"O 2p": 54, "Mn 3d": 38, "W 5d": 2, "Ca 3d": 1, "the rest": 5}, "shares_of_the_lowest_empty_state_percent": {"Mn 3d": 52, "O 2p": 21, "W 5d": 17, "Ca 3d": 1, "the rest": 10}}, "ground_state": {"method": "r²SCAN+U", "program": "our DFT code", "energy_above_hull_meV_per_atom": 81, "magnetic_order": "antiferromagnetic"}, "notes_on_the_results": {"notes": ["The remaining notes are on the crystal's structure and ground state.", "In rougher runs, whose k-points may differ, another magnetic order lies only 1.9 meV per Mn above the one that is given, and has a gap in r²SCAN+U that is about 0.6 eV narrower.", "The electrons with a U may settle in several states, and this is the lowest that a search found in this cell."]}, "run_times": {"this_property": ["Our DFT code, r²SCAN+U single point with density of states, 2 runs (38 atoms, 60 k-points, 400-point k-mesh for the density of states, spin-polarised): 12 to 13 min each on 16 vCPUs (AMD EPYC).", "Of these, the runs added for the analysis of the shells (methods run: r²SCAN+U) used 3.5 vCPU-hours.", "Of these, the runs added for the analysis of the band edges (methods run: r²SCAN+U) used 3.1 vCPU-hours.", "A calculation may also rest on runs that weren't added for it."]}}